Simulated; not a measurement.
{"formula": "KCaF3", "space_group": "Pnma", "property": "point defect", "of": {"defect": "S on F's site", "site": ["F", "8d", 0.2096, 0.5443, 0.708]}, "method": {"name": "r²SCAN supercell at one k-point, searched from several starting structures in PBEsol, relaxed in VASP, given its energies by single points in our DFT code, corrected for its size, and set against HSE06's band edges", "program": "VASP 6.6.1 for the supercells' structures, with our DFT code for their energies, our DFT code for the band edges and the permittivity, and pydefect 0.10.1 for the correction", "known_error": "Twenty-four acceptors' levels were 0.26 eV from measured ones on average, and mostly too deep; formation energies were 0.5 eV off for Schottky and Frenkel pairs, nearly all in halides, and a like calculation of neutral oxygen vacancies was 0.8 eV off. All those tests but the oxygen vacancies' had VASP's energies for the supercells, and not our DFT code's. The cells weren't relaxed again in our DFT code, which would usually change the energies only slightly. A capture's relaxation and emission peak are more sensitive to that."}, "notes": ["The remaining notes are on the crystal's structure and ground state.", "The gap of a halide in r²SCAN is typically 25 to 35% too narrow, by our tests."], "caution": "Some of these results are doubtful; see the notes after them.", "structure": {"cell": {"a": 6.227, "b": 8.697, "c": 6.113}, "sites": [["K", "4c", 0.0422, 0.25, 0.4891], ["Ca", "4a", 0, 0, 0], ["F", "4c", 0.4719, 0.25, 0.5831], ["F", "8d", 0.2096, 0.5443, 0.708]], "relaxed_in": "r²SCAN", "starting_structure": "a calculated one from the Materials Project"}, "values": {"host_band_gap_eV": 8.96, "stable_charges": [3, 2, 1, 0, -1], "further_charges_may_be_stable": true, "transition_levels": [{"charges": "+3/+2", "above_valence_band_eV": 2.47, "below_conduction_band_eV": 6.5}, {"charges": "+2/+1", "above_valence_band_eV": 2.72, "below_conduction_band_eV": 6.24}, {"charges": "+1/0", "above_valence_band_eV": 3.49, "below_conduction_band_eV": 5.48}, {"charges": "0/-1", "above_valence_band_eV": 4.89, "below_conduction_band_eV": 4.08}], "formation_energy_with_fermi_level_at_valence_band_top_eV": {"+3": null, "+2": -3.77, "+1": null, "0": 2.44, "-1": 7.33}, "formation_energy_with_fermi_level_in_mid_gap_eV": 2.44, "growth_for_these_energies": {"favours_the_defect": "most", "chemical_potentials_from_elements_at_0_K_eV": {"S": -0.33, "F": -3.96}, "in_equilibrium_with": ["solid KF from the Materials Project", "solid K₂S₂ from the Materials Project"]}, "unpaired_electrons": {"+3": null, "+2": 1, "+1": null, "0": 1, "-1": 0}, "capture_of_a_carrier": {"charge_before": -1, "captures": "hole", "zero_phonon_line_eV": 4.89, "relaxation_energy_eV": 1.36, "mean_phonon_energy_meV": 39, "huang_rhys_factor": 35.2, "classical_barrier_to_nonradiative_capture_eV": 2.29, "emission_peak_if_radiative_eV": 3.53, "emission_width_at_300_K_eV": 0.68}}, "ground_state": {"method": "r²SCAN", "program": "our DFT code", "energy_above_hull_meV_per_atom": 1, "magnetic_order": "none"}, "notes_on_the_results": {"notes": ["Charges from +3 to −1 were calculated, in a supercell of 80 atoms whose images lie 12.2 Å apart. There, at one mean-value k-point, away from Γ, VASP relaxed 17 defect structures with PBEsol, and then, with r²SCAN, the best at each charge that the defect held. A relaxation stops, often at its first step in the second functional, once it is predicted to gain under 4 meV more in the first or 8 meV in the second, and that gain is counted. One that runs out of steps may have up to 50 meV left. The size correction (after Kumagai and Oba) uses a static permittivity of 7.2 to 10.0 by axis. Of two sites it is on the one that is lowest at a charge of −1, by 0.00 eV in PBEsol. Its other charges were started only there, and on another site its levels may differ.", "Aligned by the mean electrostatic potential, HSE06's valence-band top lies 1.04 eV below r²SCAN's, and its conduction-band bottom 0.26 eV above r²SCAN's, whose gap is 7.66 eV with the supercell's settings. Unless it is said below, a deep level stays put while those edges move, so its depth changes by that edge's shift.", "The formation energies and levels are from single points in our DFT code with r²SCAN, at the same k-point, on the structures that VASP relaxed: the perfect cell's and the defect's at charges of +3, +2, +1, 0 and −1. The elements' energies are our DFT code's too, as the chemical potentials are. The structures, the spins, the orbitals that decide which states count and the relaxation that follows a capture are VASP's. So are r²SCAN's own gap and band edges above, and the energy by which the perfect crystal traps a carrier, which therefore compares only roughly with the energies here.", "At a charge of −1, it has 2 Ca at 2.55 Å and 3 K at 2.84 to 3.09 Å, where F had 2 Ca at 2.24 Å and 3 K at 2.67 to 3.07 Å. At a charge of 0, with one unpaired electron and 86% of the atoms' spin on one S, it has 2 Ca at 2.64 Å and 3 K at 2.94 to 3.20 Å, where F had 2 Ca at 2.24 Å and 3 K at 2.67 to 3.07 Å. At a charge of +1, it has 2 F at 2.01 to 2.03 Å, where F had 2 Ca at 2.24 Å and 2 K at 2.67 to 2.92 Å (of which 2 K are now 2.89 to 4.91 Å away and 2 Ca are now 2.97 Å away), and lies 1.7 Å off the site, and one F atom has moved 1.2 Å away from the defect's site. At a charge of +2, with one unpaired electron and 66% of the atoms' spin on one S, it has 2 F at 1.90 Å, where F had 2 Ca at 2.24 Å and 2 K at 2.67 to 2.92 Å (of which 2 K are now 2.92 to 4.80 Å away and 2 Ca are now 3.09 to 3.16 Å away), and lies 1.6 Å off the site, and 2 K atoms have moved 0.7 to 0.9 Å away from the defect's site. At a charge of +3, it has 4 F at 1.83 to 2.03 Å and 1 K at 2.82 Å, where F had 2 Ca at 2.24 Å and 2 K at 2.67 to 2.92 Å (of which 1 K is now 3.65 Å away and 2 Ca are now 2.80 to 3.67 Å away), and lies 1.7 Å off the site, and one K atom has moved 1.3 Å away from the defect's site.", "These energies put the crystal 1 meV per atom above its competing phases of other formulas, which is within the functional's error, so it is taken as level with them, which narrows the chemical potentials' range or fixes them.", "At a charge of −1 the defect can capture a hole from the valence-band top, which frees 4.89 eV. The atoms then move, by 3.7 amu^½ Å in mass-weighted distance, and give 1.36 eV to phonons, so the emission peaks at 3.53 eV. Of that relaxation, 0.67 eV is the correction for the cell's size, mostly for the ions' polarisation beyond it. The motion and its forces are only those within the cell. By the forces that set off that motion, the phonons' mean energy is 39 meV, and so the Huang–Rhys factor is 35. That makes the band 0.54 eV wide at half its height in the cold, and 0.68 eV at 300 K. The two states' parabolas cross 2.3 eV up, which is the classical barrier to capture without light. Any error in HSE06's gap passes into these energies. Stiff modes rule the phonons' mean energy, so the Huang–Rhys factor is a lower bound. The hole is taken from its band's edge, though by this method it first traps itself in this crystal, by 1.85 eV, which would lower the zero-phonon line by as much. In our tests in GaN, this method's emission peaks were 0.15 to 0.9 eV too low.", "F₂ is taken as no richer than at 1000 K and 1 bar, and all else is at 0 K. With the Fermi level near enough to the valence-band top, or less than 1.64 eV below the conduction-band bottom, its energy is below zero, so it would form until it had pushed the Fermi level back.", "The size correction reaches 2.4 eV, so the energy at a charge of +3 is less sure. No charge more positive than +3 was calculated, though it may reach one, so a level may be missing, and the formation energy too high. Only the nearest neighbours are listed, so longer bonds may be left out. HSE06 often makes so wide a gap too narrow, by a few tenths of an eV or, in the widest, by over 2 eV, so levels may lie further from one edge or both than is given, and one just inside the true gap may be missed. The edges' error also passes into the formation energies of charged states, and of those with a shallow or localised carrier.", "With two or more holes, this defect may have a lower structure than the search found, since the atoms around it can then bond or move in more ways than were tried. So the values that this is likeliest to change aren't given, and the others are for the structures that were found.", "The remaining notes are on the crystal's structure and ground state.", "Learned potentials relaxed some other structures of this formula and put them higher, and DFT didn't calculate them, so one may still be lower."]}, "run_times": {"this_property": ["Our DFT code, r²SCAN single point (20 atoms, 36 k-points): 8 s on 4 vCPUs (AMD EPYC).", "Our DFT code, HSE06 single point with band energies (20 atoms, 3×3×3 k-mesh, bands at 2 k-points): 80 s on 16 vCPUs (AMD EPYC).", "Our DFT code, r²SCAN single point with band energies (20 atoms, 64 k-points, bands at 4 k-points): 18 s on 4 vCPUs (AMD EPYC).", "Our DFT code, r²SCAN DFPT Γ-point phonons, permittivity and Born charges with their ground state (20 atoms, 36 k-points, further k-points of its own for the field's response): 34 s on 16 vCPUs (AMD EPYC).", "pydefect, finite-size charge corrections, 19 runs: 2 to 3 s each on 4 vCPUs, summing to 40 s.", "Our DFT code, r²SCAN single point, 6 runs (80 atoms, 1 k-point): from 73 s (charged cell) to 8.1 min (spin-polarised) on 4 vCPUs (Intel Xeon), summing to 19 min.", "Its runs, timed or not, include those on the perfect crystal, and any on an element, but not those behind its hull of competing phases."]}}